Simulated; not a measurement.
{"formula": "Bi10Mo3O24", "space_group": "C2", "property": "point defect", "of": {"defect": "interstitial Bi"}, "method": {"name": "DD-RSH-CAM supercell at one k-point, with the atoms held where r²SCAN left them after a search in PBEsol, and corrected for its size", "program": "VASP 6.6.1, with our DFT code for the band gap and the permittivities, and pydefect 0.10.1 for the correction", "known_error": "This sort of defect wasn't checked systematically, but donors' levels deeper than 0.1 eV were 0.4 eV from measured ones on average, and anion vacancies' 0.2 eV."}, "notes": ["Charges from +5 to −3 were calculated, in a supercell of 74 atoms whose images lie 10.4 Å apart. There, at one mean-value k-point, away from Γ, VASP relaxed 30 defect structures with PBEsol, and then, with r²SCAN, the best at each charge that the defect held. A relaxation stops, often at its first step in the second functional, once it is predicted to gain under 4 meV more in the first or 8 meV in the second, and that gain is counted. One that runs out of steps may have up to 50 meV left. The size correction (after Kumagai and Oba) uses a static permittivity of 24 to 39 by axis.", "Each charge's spin was chosen at a k-point that splits degenerate levels, and in PBEsol unless another came close there, so a higher one may be the true one. Only its likeliest places were calculated, so a lower one may have been missed. Only the nearest neighbours are listed, so longer bonds may be left out.", "The remaining notes are on the crystal's structure and ground state.", "With spin–orbit coupling a gap in r²SCAN is usually too narrow, so it needn't be nearer the real one than the gap without."], "caution": "Some of these results are doubtful; see the notes after them.", "structure": {"cell": {"a": 23.734, "b": 5.658, "c": 8.729, "beta": 95.89}, "sites": [["Bi", "4c", 0.0367, 0.0003, 0.324], ["Bi", "4c", 0.0759, 0.5, 0.5907], ["Bi", "4c", 0.1483, 0.4789, 0.2475], ["Bi", "4c", 0.1929, 0.9182, 0.5458], ["Bi", "4c", 0.2397, 0.4764, 0.8126], ["Mo", "2a", 0, 0.5169, 0], ["Mo", "4c", 0.1265, 0.9575, 0.9251], ["O", "2b", 0, 0.2047, 0.5], ["O", "2b", 0, 0.7186, 0.5], ["O", "4c", 0.0102, 0.3472, 0.8353], ["O", "4c", 0.06, 0.6987, 0.0512], ["O", "4c", 0.0757, 0.892, 0.7666], ["O", "4c", 0.1029, 0.2669, 0.405], ["O", "4c", 0.1086, 0.1364, 0.0813], ["O", "4c", 0.1084, 0.7557, 0.4247], ["O", "4c", 0.171, 0.7153, 0.9892], ["O", "4c", 0.1757, 0.1386, 0.8372], ["O", "4c", 0.1757, 0.5725, 0.6438], ["O", "4c", 0.222, 0.7493, 0.3478], ["O", "4c", 0.2231, 0.2642, 0.313]], "relaxed_in": "r²SCAN", "starting_structure": "a calculated one from the Materials Project"}, "values": {"host_band_gap_eV": 4.58, "stable_charges": [5, 3, 1, -1, -2, -3], "further_charges_may_be_stable": true, "transition_levels": [{"charges": "+5/+3", "above_valence_band_eV": 0.88, "below_conduction_band_eV": 3.7}, {"charges": "+3/+1", "above_valence_band_eV": 2.85, "below_conduction_band_eV": 1.73}, {"charges": "+1/-1", "above_valence_band_eV": 3.17, "below_conduction_band_eV": 1.41}, {"charges": "-1/-2", "above_valence_band_eV": 3.57, "below_conduction_band_eV": 1.01}, {"charges": "-2/-3", "above_valence_band_eV": 3.67, "below_conduction_band_eV": 0.91}]}, "ground_state": {"method": "r²SCAN", "program": "our DFT code", "energy_above_hull_meV_per_atom": 0, "magnetic_order": "none"}, "notes_on_the_results": {"notes": ["VASP then ran DD-RSH-CAM on nine of the defect's structures and on the perfect cell, with the atoms held. Those are the states that were stable in r²SCAN or might become so, and the hybrid hasn't tested any other charge. The valence-band top is the perfect cell's highest level, moved by r²SCAN's step from its k-point to the true top, and the gap of 4.6 eV is DD-RSH-CAM's by our DFT code. These values leave out spin–orbit coupling, which narrows the ground state's gap by 0.12 eV. DD-RSH-CAM's share of exact exchange falls from 100% at short range to 20% at long range, which is the inverse of the crystal's electronic permittivity, and is half way between at 0.4 Å. Where a band edge is made of d levels whose shell isn't full, DD-RSH-CAM's gap can be far too wide: by 1 to 3 eV in the monoxides from MnO to NiO (Liu et al., 2020, J. Phys.: Condens. Matter 32, 015502). In our tests it is 0.7 eV too wide in TiO₂, whose shell is empty, and in LiCoO₂, whose cobalt has no moment, it is 6.5 eV where HSE06 gives 4.2.", "As the Fermi level rises through the gap, the defect's charge goes from +5 to +3, then +1, then −1, then −2, then −3. (+5/+3) lies 0.88 eV above the valence-band top and 3.70 eV below the conduction-band bottom. It takes more than one electron at once, but there the charge +4 lies 0.02 eV higher, so near that a negative U isn't shown. (+3/+1) lies 2.85 eV above the valence-band top and 1.73 eV below the conduction-band bottom. It takes more than one electron at once, but there the charge +2 lies 0.06 eV higher, so near that a negative U isn't shown. (+1/−1) lies 3.17 eV above the valence-band top and 1.41 eV below the conduction-band bottom. It takes more than one electron at once (negative U), and there the charge 0 lies 0.31 eV higher. (−1/−2) lies 3.57 eV above the valence-band top and 1.01 eV below the conduction-band bottom. (−2/−3) lies 3.67 eV above the valence-band top and 0.91 eV below the conduction-band bottom.", "Counting from the valence-band top, the study from r²SCAN's energies, in HSE06's gap of 3.8 eV, has (+5/+3) at 0.52 eV; (+3/+1) at 2.36 eV; (+1/−1) at 2.71 eV; (−1/−3) at 3.09 eV. That puts (+5/+3) 3.30 eV, (+3/+1) 1.46 eV, (+1/−1) 1.10 eV and (−1/−3) 0.72 eV below HSE06's conduction-band bottom.", "At a charge of +3, it has 5 O at 2.22 to 2.60 Å, and one O atom has moved 1.2 Å away from it. At a charge of +1, it has 4 O at 2.26 to 2.59 Å, and 2 O atoms have moved 1.2 Å off their sites. At a charge of +5, it has 6 O at 2.10 to 2.18 Å, and one Bi atom has moved 1.2 Å away from it. At a charge of −1, it has 3 O at 2.33 to 2.81 Å, and 3 O atoms have moved 1.1 to 1.3 Å away from it. At a charge of −2, with one unpaired electron and 70% of the atoms' spin on one Mo, it has 2 O at 2.29 to 2.65 Å, and 3 O atoms have moved 1.2 to 1.3 Å off their sites.", "At a charge of −2, DD-RSH-CAM leaves a force of 1.1 eV/Å, net of any in the perfect cell, on an atom, so that state might gain up to some tenths of an eV by relaxing.", "At a charge of +5, +3, −1 and −3 at least one starting structure didn't settle, or rearranged the whole cell, and is left out. At a charge of +5 the correction for the cell's size is 2.1 eV. It takes the charge as a point, and hasn't been tested here at so high a charge, so what rests on that state is less sure than usual.", "The charge −2 is stable by only 0.05 eV, which is within this method's error, so it may not be stable at all. In the study in r²SCAN, the last hole at a charge of +5 is bound hardly more deeply, if at all, than one that traps itself in the perfect crystal, which gains 0.48 eV with its self-interaction avoided. So it may belong or pass to the host, and that charge may not be stable. In the study in r²SCAN, the last electron at a charge of −2 and −3 is bound hardly more deeply, if at all, than one that traps itself in the perfect crystal, which gains 0.82 eV with its self-interaction avoided. So it may belong or pass to the host, and those charges may not be stable.", "The remaining notes are on the crystal's structure and ground state.", "The ground state's band edges weren't searched for again with spin–orbit coupling, so its gap with that may be too wide.", "Without spin–orbit coupling, a wide gap in r²SCAN of an oxide of Bi is typically within about 10% of the measured edge of absorption."]}, "run_times": {"this_property": ["Our DFT code, r²SCAN DFPT permittivity and Born charges with their ground state (37 atoms, 25 k-points, further k-points of its own for the field's response): 54 s on 16 vCPUs (AMD EPYC).", "Our DFT code, RPA@r²SCAN dielectric matrix at one q-point with its ground state (37 atoms, 3 k-points, 2,432 empty bands, 100 eV screening cutoff): 4.4 min on 16 vCPUs (AMD EPYC).", "Our DFT code, DD-RSH-CAM single point (37 atoms, 15 k-points): 4.5 min on 16 vCPUs (AMD EPYC).", "Our DFT code, DD-RSH-CAM's screened stand-in single point with band energies (37 atoms, 15 k-points, bands at 4 k-points): 7.6 min on 16 vCPUs (AMD EPYC).", "Our DFT code, r²SCAN single point (37 atoms, 25 k-points): 18 s on 16 vCPUs (AMD EPYC).", "Our DFT code, HSE06 single point with band energies (37 atoms, 15 k-points, bands at 4 k-points): 6.4 min on 16 vCPUs (AMD EPYC).", "Our DFT code, r²SCAN single point with band energies (37 atoms, 36 k-points, bands at 4 k-points): 24 s on 16 vCPUs (AMD EPYC).", "Our DFT code, r²SCAN DFPT Γ-point phonons, permittivity and Born charges with their ground state (37 atoms, 25 k-points, further k-points of its own for the field's response): 4.8 min on 16 vCPUs (AMD EPYC).", "Our DFT code, r²SCAN DFPT Γ-point phonons with their ground state (37 atoms, 80 k-points): 26 min on 16 vCPUs (AMD EPYC).", "pydefect, finite-size charge corrections, 46 runs: 2 to 3 s each on 4 vCPUs (AMD EPYC), summing to 1.7 min.", "Its runs, timed or not, include those on the perfect crystal, and the semilocal search for the defect's structures."]}}